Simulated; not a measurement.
{"formula": "Ba3ZnIn2", "space_group": "Cmmm", "property": "Bader charges", "method": {"name": "r²SCAN, with Bader's analysis of the density", "program": "our DFT code", "known_error": "In our tests on over 100 crystals, our DFT code's and VASP's mean charges of an element differed by 0.01 e in the median, and by about 0.3 e at most, in perchlorates, where our DFT code's match a calculation with all the electrons."}, "notes": ["A Bader charge is not an oxidation state: in a salt it's usually smaller, and in an alloy it also counts how the atoms share the space.", "Our own script averages the atoms' charges, and gives any maximum of the density on a bond between two like atoms of a non-metal or metalloid to those atoms.", "Electrons between the atoms, as in an electride, count as an atom's unless the density has a maximum there."], "structure": {"cell": {"a": 5.942, "b": 17.859, "c": 4.193}, "sites": [["Ba", "2a", 0, 0, 0], ["Ba", "4i", 0, 0.3409, 0], ["Zn", "2c", 0.5, 0, 0.5], ["In", "4j", 0, 0.1752, 0.5]], "relaxed_in": "r²SCAN", "starting_structure": "a calculated one from the Alexandria database"}, "values": {"mean_charges_e": {"Ba": 1.09, "Zn": -1.02, "In": -1.12}, "mean_basin_volumes_Å3": {"Ba": 31.4, "Zn": 38.3, "In": 45.0}}, "ground_state": {"method": "r²SCAN", "program": "our DFT code", "energy_above_hull_meV_per_atom": 59, "magnetic_order": "none"}, "run_times": {"this_property": ["Our DFT code, r²SCAN single point with Bader charges (6 atoms, 384 k-points): 22 s on 4 vCPUs (AMD EPYC)."]}}